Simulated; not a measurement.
{"material": "amorphous Sn₆₈Al₁₈In₁₄ oxide", "nominal_atomic_percent": {"Al": 6.34, "In": 4.93, "O": 64.79, "Sn": 23.94}, "how_its_cells_were_made": "The learned potential PET-MAD-S 1.6 cooled 6 melts of about 100 atoms (starting temperature 3600 to 3900 K) at 78 to 85 K/ps, with its pressure corrected to DFT's, to 45% of their starting temperature, and then to 300 K in a few ps. VASP, in r²SCAN+rVV10 without spin, then relaxed each glass's atoms and volume at 0 K. Springs kept the hot anions from pairing. So fast a quench leaves more disorder than a real glass has, and the composition may really crystallise or unmix.", "cells": 6, "density": {"method": "The volume that VASP's r²SCAN+rVV10 gave after the learned potential's quench.", "known_error": "It was 4% from the measured density (root mean square) in 45 oxide glasses and dense films.", "g_per_cm3": 6.19}, "thermal_conductivity": {"method": "Calculated by the harmonic theory of Allen and Feldman, in r²SCAN+rVV10 without spin, by our plane-wave PAW DFT code. That relaxed each cell's atoms again at its volume, to 0.003 eV/Å, and found its force constants by perturbation theory, at 500 eV and Γ. They were interpolated to 4×4×4 wavevectors, with the long-ranged forces of the Born charges. A mode's diffusivity sums its couplings to the others by the heat flux, and we gave that sum's delta function a Gaussian's standard deviation of 1.1 to 1.2 meV, which is four spacings of the lower half of the modes. The modes have Bose–Einstein statistics, and the structure is frozen at every temperature. Anharmonicity, the long free paths of sound waves, any electrons' heat and a film's interfaces are left out.", "known_error": "It usually reads low, and it failed its check on films. For about 55 bulk oxide glasses at room temperature, it gave a median 0.8 of the measured value, and 0.65 to 1.1 for eight in ten. About a quarter of those were measured as diffusivities, which we multiplied by our own heat capacities. For 19 oxide and nitride films the median was 0.8 too, but that range was 0.5 to 1.6, and it predicted the changes between one laboratory's films no better than assuming none. In–Zn and In–Ga–Zn oxides read 0.45 to 0.75, and no oxide of Hf or Zr could be checked. Other temperatures are nearly unchecked, and the cold values can be much lower still, as Si₃N₄'s was at 100 K.", "numerical_tests": "In tests on three to fourteen oxide cells each, other k-points, a higher cutoff or HSE06 moved the value at 300 K by under 2%. Twice the atoms moved Al₂O₃'s by 2%, and SiO₂'s by −1 ± 8%. VASP's force constants, with our own sum, agreed within 3% in two cells.", "at_300_k_w_per_m_k": 0.805, "its_standard_error_over_the_cells": 0.01, "by_cell_at_300_k_w_per_m_k": {"1": 0.832, "2": 0.812, "3": 0.756, "4": 0.826, "5": 0.789, "6": 0.816}, "thermal_diffusivity_at_300_k_mm2_per_s": 0.326, "by_temperature_w_per_m_k": {"100 K": 0.417, "150 K": 0.566, "200 K": 0.673, "250 K": 0.75, "300 K": 0.805, "400 K": 0.874, "500 K": 0.912, "600 K": 0.935}}, "minimum_thermal_conductivity": {"method": "Cahill and Pohl's formula, for comparison, with the speeds of sound from Voigt's averages of VASP's r²SCAN+rVV10 elastic constants. For those a learned potential proposed how the ions follow a strain.", "known_error": "For about 75 oxides and nitrides, the value at 300 K was a median 1.0 times the measured one, and 0.7 to 1.6 for eight in ten. Such cells' Young's moduli average about a fifth under the measured ones, so the speeds are probably a tenth low.", "longitudinal_and_transverse_speeds_km_per_s": [5.53, 2.86], "at_300_k_w_per_m_k": 1.0, "at_high_temperature_w_per_m_k": 1.2}, "thermodynamics": {"method": "Our harmonic sums over the same r²SCAN+rVV10 modes of our DFT code, at constant volume.", "known_error": "They weren't checked against measurements. They leave out anharmonicity, expansion, the glass transition and the configurational entropy.", "heat_capacity_j_per_g_k": {"100 K": 0.158, "150 K": 0.242, "200 K": 0.309, "250 K": 0.361, "300 K": 0.399, "400 K": 0.449, "500 K": 0.477, "600 K": 0.495}, "vibrational_entropy_at_300_k_j_per_k_and_mole_of_atoms": 18.8, "zero_point_energy_mev_per_atom": 71.4}, "vibrations": {"method": "Our sums over the same harmonic r²SCAN+rVV10 modes and Allen–Feldman diffusivities of our DFT code, with the cells pooled. A participation ratio is 1 where all atoms share a mode's energy equally.", "known_error": "They weren't checked against measurements. In four cells of various glasses, VASP's wavenumbers agreed within about 5 cm⁻¹ (root mean square). So small a cell describes the lowest band poorly, and overstates a localised mode's participation ratio.", "columns": ["per cent of the modes", "their mean diffusivity in mm²/s", "per cent of the conductivity at 300 K", "their mean participation ratio at Γ", "per cent of the infrared intensity at Γ, by the Born charges of every cell"], "by_wavenumber_per_cm": {"0 to 50": [1.2, 1.037, 5.0, 0.14, 0.1], "50 to 100": [6.6, 0.545, 14.7, 0.23, 1.0], "100 to 150": [9.2, 0.447, 16.7, 0.29, 1.6], "150 to 200": [8.8, 0.391, 13.5, 0.35, 3.3], "200 to 250": [8.7, 0.328, 10.8, 0.39, 6.2], "250 to 300": [8.0, 0.272, 7.8, 0.39, 6.9], "300 to 350": [6.6, 0.234, 5.2, 0.36, 8.1], "350 to 400": [6.1, 0.217, 4.3, 0.31, 8.4], "400 to 450": [6.2, 0.222, 4.1, 0.29, 8.8], "450 to 500": [6.5, 0.241, 4.3, 0.3, 11.4], "500 to 550": [6.2, 0.254, 4.0, 0.29, 10.9], "550 to 600": [5.7, 0.246, 3.2, 0.27, 10.7], "600 to 650": [5.5, 0.232, 2.6, 0.24, 7.9], "650 to 700": [4.9, 0.214, 2.0, 0.21, 5.1], "700 to 750": [4.4, 0.164, 1.2, 0.16, 4.1], "750 to 800": [3.3, 0.119, 0.6, 0.1, 2.9], "800 to 850": [1.4, 0.049, 0.1, 0.05, 1.2], "850 to 900": [0.7, 0.025, 0.0, 0.03, 1.0], "900 to 950": [0.1, 0.022, 0.0, 0.02, 0.3], "950 to 1000": [0.1, 0.005, 0.0, 0.02, 0.1]}}, "dielectric_response": {"method": "Perturbation theory in r²SCAN+rVV10 by our DFT code, on a shifted 2×2×2 mesh, with the ions' part from the harmonic modes at Γ. One soft mode can dominate that part in a cell, so these are medians over every cell.", "known_error": "These weren't themselves checked against measurements. In 356 oxide cells both constants were a median 2% above those of a method in VASP, whose static constant erred by about 25% against measured oxides. That one was 1.6 to 1.8 times too high for five of nine films with much La or Zr, and only 0.4 to 0.6 of the four highest measured constants, those of Nb₂O₅, SrTa₂O₆, LaLuO₃ and a bismuth borate.", "electronic_dielectric_constant": 4.11, "static_dielectric_constant": 14.2, "mean_born_charges_e": {"Al": 2.99, "In": 3.39, "O": -2.06, "Sn": 4.07}}, "run_times": ["r²SCAN+rVV10 relaxation, perturbation theory with a field and Allen–Feldman sums in our DFT code, 6 runs (97 to 102 atoms): 566 to 650 s each on 16 vCPUs (AMD EPYC)."]}